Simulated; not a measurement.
{"title": "Ca dissolved in RuAl", "series": ["Ca in intermetallic compounds, on a host atom's site", "Guests in RuAl, on the Al site", "Guests in RuAl, on the Ru site"], "method": "Plane-wave PAW DFT in our DFT code, in a neutral periodic cell of the ideal crystal, of fixed size, at 0 K, with no zero-point energy or spin–orbit coupling. The learned potential PET-MAD-S 1.6 proposed starting structures, and gives none of the values. r²SCAN relaxed them with quicker settings: a 2×2×2 k-mesh, a smearing of 0.2 eV, coarser grids, larger cores for a host's late metals, and plane waves that fade out around 390 eV. r²SCAN's energies are single points at those structures, on a 5×5×5 mesh (interpolated from a coarser one) with that cutoff at 450 eV and a search for lower electronic and magnetic states, and are extrapolated from a smearing of 0.1 eV to none. PBEsol, RPBE and optB86b-vdW gave single points on the coarse mesh, with spin only where r²SCAN has moments and with those structures stretched to each one's own lattice, and take r²SCAN's correction for the mesh. As a second code, VASP repeated r²SCAN's single points on the coarse mesh, at 600 eV and with its own PAW datasets, and takes the same correction. It's left out where its run seems to have lost the guest's moment, or didn't converge.", "definitions": "A solution energy is that of putting one guest atom in the crystal, and is positive where that costs energy. The guest comes from face-centred cubic Ca. A removed host atom goes to a reservoir at either of two limits. Each is where the host meets that pure element (hexagonal close-packed Ru; face-centred cubic Al) or, if that comes first, where the other element's vacancies cost nothing. Each method has its own limits, which are named as in r²SCAN. These are outer bounds, which ignore antisites, the host's other compounds and any that the guest would form. A relaxation volume is by how much the defect would swell a free crystal, from the cell's pressure. The strain energy is roughly what that swelling would take off the solution energy, and hasn't been taken off. A route's highest saddle includes the making of any vacancy, and so is its activation energy in equilibrium, along its easiest direction. Routes and sites that aren't listed aren't compared, and may be lower.", "known_errors": "These solution energies haven't been checked against measurements. In compounds, activation energies were on average 51% off the measured ones, and 9 of 10 were too high. That misses our mark for the values. In tests, a final mesh 1.6 times as dense moved 9 solution energies by 0.03 eV on average (0.9% of their size, and 0.06 eV at most). Cells of twice the size moved 15 solution energies by 0.05 eV on average (1.4% of their size, and 0.19 eV at most). VASP in our DFT code's place moved 9 solution energies by 0.01 eV on average (0.3% of their size, and 0.03 eV at most).", "doubts": ["Some of these results are doubtful; see the notes after them."], "host": {"name": "RuAl", "structure": "CsCl type", "space_group": "Pm-3m (221)", "r²SCAN lattice constants, Å": [2.983, 2.983, 2.983], "r²SCAN bulk modulus, GPa": 220, "supercell": "108 sites, at least 12.66 Å from their images", "formation energy, eV per atom": {"r²SCAN": -0.71, "PBEsol": -0.63, "RPBE": -0.63, "optB86b-vdW": -0.63, "r²SCAN in VASP": -0.72}, "r²SCAN mean Bader charges, e": {"Ru": -2.12, "Al": 2.12}, "r²SCAN chemical potentials, in eV from the pure elements'": {"Ru-rich": {"Ru": 0.0, "Al": -1.42}, "Al-rich": {"Ru": -1.42, "Al": 0.0}}}, "sites": {"on the Ru site": {"solution energy, eV": {"against pure Ru": {"r²SCAN": 2.41, "PBEsol": 2.37, "RPBE": 2.42, "optB86b-vdW": 2.17, "r²SCAN in VASP": 2.4}, "Ru-rich": {"r²SCAN": 2.41, "PBEsol": 2.37, "RPBE": 2.42, "optB86b-vdW": 2.17, "r²SCAN in VASP": 2.4}, "Al-rich": {"r²SCAN": 0.99, "PBEsol": 1.11, "RPBE": 1.15, "optB86b-vdW": 0.91, "r²SCAN in VASP": 0.97}}, "agreement": "r²SCAN, PBEsol, RPBE and optB86b-vdW put its value against pure Ru from 2.17 to 2.42 eV, a spread of 10% of r²SCAN's value.", "in r²SCAN": {"guest's nearest atoms' distances, Å": {"Al": [2.8, 2.8, 2.8, 2.8, 2.8, 2.8, 2.8, 2.8], "Ru": [2.93, 2.93, 2.93, 2.93, 2.94, 2.95]}, "guest's Bader charge, e": 1.13, "guest's Bader volume, Å³": 10.9, "guest's moment, μB": 0.0, "relaxation volume, Å³": 13.0, "those distances in the perfect crystal, Å": {"Al": [2.58, 2.58, 2.58, 2.58, 2.58, 2.58, 2.58, 2.58], "Ru": [2.98, 2.98, 2.98, 2.98, 2.98, 2.98]}, "guest's distance from the site, Å": 0.0, "largest move of a host atom, Å": 0.22, "strain energy of the fixed cell, eV": 0.08, "atoms around the guest (x y z from it, Å)": "Al 1.62 -1.62 1.62; Al -1.62 -1.62 1.62; Al 1.62 1.62 1.62; Al 1.62 -1.62 -1.62; Al -1.62 -1.62 -1.62; Al -1.62 1.62 1.62; Al 1.62 1.62 -1.62; Al -1.62 1.62 -1.62; Ru 0.00 2.93 0.00; Ru -2.93 0.00 0.00; Ru 2.93 0.00 0.00; Ru 0.00 -2.93 0.00; Ru 0.00 0.00 -2.94; Ru 0.00 0.00 2.95"}}, "on the Al site": {"solution energy, eV": {"against pure Al": {"r²SCAN": 3.79, "PBEsol": 3.51, "RPBE": 3.6, "optB86b-vdW": 3.28, "r²SCAN in VASP": 3.77}, "Ru-rich": {"r²SCAN": 2.37, "PBEsol": 2.26, "RPBE": 2.33, "optB86b-vdW": 2.02, "r²SCAN in VASP": 2.34}, "Al-rich": {"r²SCAN": 3.79, "PBEsol": 3.51, "RPBE": 3.6, "optB86b-vdW": 3.28, "r²SCAN in VASP": 3.77}}, "agreement": "r²SCAN, PBEsol, RPBE and optB86b-vdW put its value against pure Al from 3.28 to 3.79 eV, a spread of 13% of r²SCAN's value.", "in r²SCAN": {"guest's nearest atoms' distances, Å": {"Ru": [2.7, 2.7, 2.7, 2.7, 2.7, 2.7, 2.7, 2.7], "Al": [3.0, 3.0, 3.0, 3.0, 3.0, 3.0]}, "guest's Bader charge, e": 1.12, "guest's Bader volume, Å³": 9.8, "guest's moment, μB": 0.0, "relaxation volume, Å³": 10.3, "those distances in the perfect crystal, Å": {"Ru": [2.58, 2.58, 2.58, 2.58, 2.58, 2.58, 2.58, 2.58], "Al": [2.98, 2.98, 2.98, 2.98, 2.98, 2.98]}, "guest's distance from the site, Å": 0.0, "largest move of a host atom, Å": 0.11, "strain energy of the fixed cell, eV": 0.05, "atoms around the guest (x y z from it, Å)": "Ru -1.55 -1.55 1.56; Ru -1.55 1.55 -1.56; Ru -1.55 -1.55 -1.56; Ru -1.55 1.55 1.56; Ru 1.55 -1.55 1.56; Ru 1.55 -1.55 -1.56; Ru 1.55 1.55 -1.56; Ru 1.56 1.56 1.56; Al 3.00 0.00 0.00; Al -3.00 0.00 0.00; Al 0.00 -3.00 0.00; Al 0.00 3.00 0.00; Al 0.00 0.00 -3.00; Al 0.00 0.00 3.00"}}}, "compared": {"Ru-rich": {"lowest of these sites": {"r²SCAN": "Al site", "PBEsol": "Al site", "RPBE": "Al site", "optB86b-vdW": "Al site", "r²SCAN in VASP": "Al site"}, "each route's highest saddle over the guest on its lowest site, eV": {"by Ru vacancies": {"r²SCAN": 3.68, "PBEsol": 3.84, "RPBE": 3.45, "optB86b-vdW": 3.67, "r²SCAN in VASP": 3.69}, "by Al vacancies": {"PBEsol": 5.57, "RPBE": 4.97, "optB86b-vdW": 5.26}}, "lowest of these routes": {"r²SCAN": "by Ru vacancies", "PBEsol": "by Ru vacancies", "RPBE": "by Ru vacancies", "optB86b-vdW": "by Ru vacancies", "r²SCAN in VASP": "by Ru vacancies"}}, "Al-rich": {"lowest of these sites": {"r²SCAN": "Ru site", "PBEsol": "Ru site", "RPBE": "Ru site", "optB86b-vdW": "Ru site", "r²SCAN in VASP": "Ru site"}, "each route's highest saddle over the guest on its lowest site, or in a pair with a vacancy where that lies lower, eV": {"by Ru vacancies": {"r²SCAN": 2.28, "PBEsol": 2.48, "RPBE": 2.1, "optB86b-vdW": 2.27, "r²SCAN in VASP": 2.27}, "by Al vacancies": {"r²SCAN": 9.74, "PBEsol": 9.23, "RPBE": 8.7, "optB86b-vdW": 8.88, "r²SCAN in VASP": 9.74}}, "such a pair's depth under the lowest site, with its vacancy paid for and with no clusters, eV": {"on Ru sites": {"r²SCAN": 0.08, "PBEsol": -0.15, "RPBE": 0.02, "optB86b-vdW": -0.11, "r²SCAN in VASP": 0.06}}, "lowest of these routes": {"r²SCAN": "by Ru vacancies", "PBEsol": "by Ru vacancies", "RPBE": "by Ru vacancies", "optB86b-vdW": "by Ru vacancies", "r²SCAN in VASP": "by Ru vacancies"}}}, "notes_on_the_results": {"doubts": ["The route by Ru vacancies has doubts, which its own record lists.", "The route by Al vacancies has doubts, which its own record lists."]}, "run_times": ["r²SCAN relaxation of the perfect supercell, in our DFT code (108 atoms): 33 s on 16 vCPUs (AMD EPYC).", "r²SCAN single points at the full cutoff, on the fine mesh with a search for lower electronic states, and on the coarse mesh, in our DFT code (108 atoms): 963 s on 16 vCPUs (AMD EPYC).", "single points in PBEsol, RPBE, optB86b-vdW, in our DFT code (108 atoms): 70 s on 8 vCPUs (AMD EPYC).", "relaxations of a reference crystal or molecule in each functional, in our DFT code, 8 runs (1 to 4 atoms): 5 to 19 s each on 8 vCPUs (AMD EPYC, Intel Xeon 6975P-C).", "a search for single sites' forms with the learned potential PET-MAD-S 1.6, which only proposes structures, 2 runs (108 atoms): 65 to 75 s each on 4 vCPUs (AMD EPYC).", "r²SCAN relaxations of one site, in our DFT code, 2 runs (108 atoms): 54 to 66 s each on 8 vCPUs (Intel Xeon 6975P-C).", "r²SCAN single points at the full cutoff, on the fine mesh with a search for lower electronic states, and on the coarse mesh, in our DFT code, 2 runs (108 atoms): 43 to 63 s each on one H100.", "single points in PBEsol, RPBE, optB86b-vdW, in our DFT code, 2 runs (108 atoms): 10 to 20 s each on one H100."]}